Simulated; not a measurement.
{"formula": "Cu3PSe3S", "space_group": "Cm", "property": "point defect", "of": {"defect": "Mg on Cu's site", "site": ["Cu", "2a", 0, 0, 0]}, "method": {"name": "HSE06 supercell at one k-point, with the atoms held where r²SCAN left them after a search in PBEsol, and corrected for its size", "program": "VASP 6.6.1, with our DFT code for the band gap and the permittivities, and pydefect 0.10.1 for the correction"}, "notes": ["Only the nearest neighbours are listed, so longer bonds may be left out.", "A shallow level's depth isn't the hybrid's own, since the model takes its mass and permittivity from the study in r²SCAN.", "The remaining notes are on the crystal's structure and ground state.", "r²SCAN puts Cu's and Ag's filled d levels too high, so such a compound's gap is typically 0.6 to 1.1 eV too narrow, and can close."], "caution": "Some of these results are doubtful; see the notes after them.", "structure": {"cell": {"a": 7.631, "b": 7.695, "c": 6.525, "beta": 125.21}, "sites": [["Cu", "2a", 0, 0, 0], ["Cu", "4b", 0.0215, 0.2646, 0.5257], ["P", "2a", 0.5215, 0, 0.0083], ["Se", "2a", 0.1551, 0, 0.7593], ["Se", "4b", 0.1388, 0.2603, 0.2568], ["S", "2a", 0.6315, 0, 0.7748]], "relaxed_in": "r²SCAN", "starting_structure": "a calculated one from the Open Quantum Materials Database"}, "values": {"host_band_gap_eV": 1.13, "stable_charges": [1, 0], "further_charges_may_be_stable": true, "transition_levels": [{"charges": "+1/0", "above_valence_band_eV": 1.09, "below_conduction_band_eV": 0.03, "kind": "shallow donor"}]}, "ground_state": {"method": "r²SCAN", "program": "our DFT code", "energy_above_hull_meV_per_atom": 11, "magnetic_order": "none"}, "notes_on_the_results": {"notes": ["Charges from +1 to −1 were calculated, in a supercell of 48 atoms whose images lie 10.1 Å apart. There, at one mean-value k-point, away from Γ, VASP relaxed eleven defect structures with PBEsol, and then, with r²SCAN, the best at each charge that the defect held. A relaxation stops, often at its first step in the second functional, once it is predicted to gain under 4 meV more in the first or 8 meV in the second, and that gain is counted. One that runs out of steps may have up to 50 meV left. The size correction (after Kumagai and Oba) uses a static permittivity of 12.4 to 13.0 by axis, from our DFT code's perturbation theory with r²SCAN. That functional gives this crystal a direct gap of only 0.52 eV, so the permittivity is a rough one, from a coarse k-mesh that avoids the points of high symmetry. Of two sites it is on the one that is lowest at a charge of +1, by 0.11 eV in PBEsol. Its other charges were started only there, and on another site its levels may differ.", "VASP then ran HSE06 on two of the defect's structures and on the perfect cell, with the atoms held. Those are the states that were stable in r²SCAN or might become so, and the hybrid hasn't tested any other charge. The valence-band top is the perfect cell's highest level, moved by r²SCAN's step from its k-point to the true top, and the gap of 1.1 eV is HSE06's by our DFT code.", "As the Fermi level rises through the gap, the defect's charge goes from +1 to 0. (+1/0) is shallow: no deeper state of its electron was found, and a hydrogen-like model with a calculated band mass of 0.4 free-electron masses binds it by roughly 0.034 eV. No negative state was found to be stable in the gap.", "Counting from the valence-band top, the study from r²SCAN's energies, in the same gap, has (+1/0) shallow, about 0.034 eV from the conduction-band bottom by a hydrogen-like model.", "At a charge of +1, it has 1 S at 2.45 Å and 3 Se at 2.55 Å, where Cu had 1 S at 2.30 Å and 3 Se at 2.44 Å.", "In HSE06 some of the charge is in a band at a charge of 0, so that state is left out.", "At a charge of −1 the extra electrons spread widely from each of the search's usual starting structures that settled in PBEsol, whose conduction band lies too low. So four distorted starting structures were relaxed again at a k-point where that band lies 0.16 eV higher. None gave a settled structure with those electrons localised in the gap. A DX centre isn't ruled out.", "These further numbers aren't settled. A state at a charge of 0 isn't counted, since some of the charge is in a band. If it is counted, then by HSE06's own states, at +1 and 0, (+1/0) lies 0.32 eV inside the conduction band. The energy of so spread an electron depends on the cell. At its one k-point, the perfect crystal's lowest empty level lies 0.49 eV above the conduction-band bottom, and the electron gains up to 0.14 eV by exchange with itself.", "The remaining notes are on the crystal's structure and ground state.", "The crystal lies 11 meV per atom above another structure of this formula, one from our own calculations in space group Pmn2_1."], "on_the_method": {"known_error": "Twenty donors' levels were 0.13 eV from measured ones on average, but the eight deeper than 0.1 eV were 0.3 off and the worst 1.2."}}, "run_times": {"this_property": ["Our DFT code, r²SCAN single point (8 atoms, 60 k-points): 7 s on 4 vCPUs (Intel Xeon 6975P-C).", "Our DFT code, HSE06 single point with band energies (8 atoms, 100 k-points, bands at 3 k-points): 86 s on 16 vCPUs (AMD EPYC).", "Our DFT code, r²SCAN single point with band energies (8 atoms, 128 k-points, bands at 4 k-points): 14 s on 4 vCPUs (AMD EPYC).", "Our DFT code, r²SCAN DFPT permittivity and Born charges with their ground state (8 atoms, 60 k-points): 2.8 min on 16 vCPUs (AMD EPYC).", "Our DFT code, r²SCAN DFPT Γ-point phonons with their ground state (8 atoms, 60 k-points): 11 min on 16 vCPUs (AMD EPYC).", "pydefect, finite-size charge corrections, 11 runs: 2 to 3 s each on 4 vCPUs (AMD EPYC), summing to 31 s.", "Its runs, timed or not, include those on the perfect crystal, and the semilocal search for the defect's structures."]}}